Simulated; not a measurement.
{"formula": "TaRhIrPd", "space_group": "Pmmm", "property": "plasma frequency and Fermi velocity", "method": {"name": "r²SCAN", "program": "The DFT code and BoltzTraP2 26.3.1", "known_error": "In our tests on 28 metals, its plasma frequencies missed the measured ones by 13% in the median and were mostly too high, most of all in the magnets Fe and FeSn, at 1.7 and 2.6 times the measured."}, "notes": ["BoltzTraP2 interpolated the bands from 1377 irreducible k-points. The sums over the Fermi surface are at 300 K, without spin–orbit coupling. The plasma frequency is Drude's, unscreened. All electrons are taken to have one mean free path λ, which isn't calculated. Correlations that make electrons heavier are left out."], "values": {"plasma_frequency_eV": 4.67, "rms_fermi_velocity_1e5_m_per_s": 4.06, "resistivity_times_mean_free_path_1e-16_ohm_m2": 10.6, "lowest_plasma_frequency_eV": 4.39, "highest_plasma_frequency_eV": 4.89, "resistivity_times_mean_free_path_along_best_axis_1e-16_ohm_m2": 9.1, "resistivity_times_mean_free_path_along_worst_axis_1e-16_ohm_m2": 12.1}, "structure": {"cell": {"a": 3.795, "b": 3.939, "c": 3.96}, "sites": [["Ta", "1a", 0, 0, 0], ["Rh", "1d", 0.5, 0, 0.5], ["Ir", "1f", 0.5, 0.5, 0], ["Pd", "1g", 0, 0.5, 0.5]], "relaxed_in": "r²SCAN", "starting_structure": "a calculated one from the Alexandria database"}, "ground_state": {"method": "r²SCAN", "program": "dft", "energy_above_hull_meV_per_atom": 68, "magnetic_order": "none"}, "notes_on_the_results": {"notes": ["The plasma frequency is 4.89 eV along c, 4.70 along b and 4.39 along a, with a root mean square of 4.67. On their own k-mesh, these sums have 0.75 states per eV and atom at the Fermi level.", "The resistivity times λ is 9.10 × 10⁻¹⁶ Ω m² along c, 11.0 along b and 12.1 along a, with a harmonic mean of 10.6."]}, "run_times": {"this_property": ["r²SCAN single point with band energies, 4 runs (4 atoms, 686 k-points): from 14 s to 21 s (both of those: bands at 320 k-points) on 4 vCPUs (AMD EPYC), summing to 73 s.", "r²SCAN single point with band energies (4 atoms, 686 k-points, bands at 1,377 k-points): 8 s on 16 vCPUs (AMD EPYC).", "BoltzTraP2, band interpolation and Boltzmann transport, 3 runs (4 atoms): from 12 s (7 bands, 219 irreducible k-points) to 19 s (7 bands, 1,377 irreducible k-points) on 4 vCPUs (AMD EPYC), summing to 44 s.", "Together these used 9.9 vCPU-minutes."]}}